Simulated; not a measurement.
{"formula": "La2Mn3Cu9P7", "space_group": "P-6", "property": "surface energy and work function", "of": {"face": "(1 0 -1 0)", "terminations": ["Cu, with P at 0.18 Å beneath it as cut", "MnP, with Mn at 0.16 Å beneath it as cut"]}, "method": {"name": "r²SCAN on a slab", "program": "dft", "known_error": "In our r²SCAN tests on four faces of Fe and Ni, work functions were 0.25 to 1.0 eV too low, and Fe's mean surface energy matched measurement; other magnets' are untested."}, "notes": ["The slab was started in the crystal's magnetic order, and no other was tried at the face.", "The surface stress is rough: in our test on one face of a metal, it went from 0.8 to 1.9 N/m with the mesh and the thickness.", "The moments are sizes, for each element's outermost atoms, however deep those lie. Each is within a sphere whose radius is about 0.4 of its atom's shortest bond, so a change in that bond at the face changes the value by that alone.", "The slab's two sides differ, so its energy and stress are their means, and any pair of numbers is in the order of the terminations.", "The slab is bare and stoichiometric. A learned potential (PET-OMat) chose its cut and starting positions, from which r²SCAN relaxed it, with its middle held. A reconstruction may have been missed, and no other thickness was tried.", "The remaining notes are on the crystal's structure and ground state.", "r²SCAN can give a metal moments that are too large, or that the real one lacks, and can choose the wrong order."], "caution": "The crystal's structure or ground state is in some doubt; see the notes after the results.", "structure": {"cell": {"a": 9.596, "c": 3.894}, "sites": [["La", "1a", 0, 0, 0], ["La", "1d", "1/3", "2/3", 0.5], ["Mn", "3j", 0.4497, 0.212, 0], ["Cu", "3j", 0.0888, 0.7098, 0], ["Cu", "3k", 0.0345, 0.2811, 0.5], ["Cu", "3k", 0.5078, 0.4532, 0.5], ["P", "1f", "2/3", "1/3", 0.5], ["P", "3j", 0.076, 0.4464, 0], ["P", "3k", 0.2517, 0.2195, 0.5]], "relaxed_in": "r²SCAN", "starting_structure": "a measured one from the Crystallography Open Database", "slab": {"atoms": 42, "thickness_A": 16.6, "surface_cell": {"a": 3.89, "b": 9.6, "gamma": 90.0}}}, "values": {"mean_surface_energy_J_per_m2": 1.12, "work_function_eV": [3.11, 3.97], "mean_tensile_surface_stress_averaged_over_directions_N_per_m": 0.7, "outer_atoms_move_out_from_slab_middle_A": [{"Cu": -0.15}, {"P": 0.08, "Mn": -0.14}], "moment_within_spheres_of_topmost_atoms_μB": [{"Mn": 3.89}, {"Mn": 4.04}], "their_moment_within_spheres_in_the_crystal_μB": [{"Mn": 3.95}, {"Mn": 3.88}]}, "ground_state": {"method": "r²SCAN", "program": "dft", "energy_above_hull_meV_per_atom": 0, "magnetic_order": "ferrimagnetic", "kind_of_order_is_decided_in_this_method": false}, "notes_on_the_results": {"notes": ["The cut breaks 18.7 Mn–Cu (2.70 to 2.94 Å), 8.0 Cu–P (2.33 to 2.41 Å), 8.0 La–Cu (3.21 to 3.29 Å), 8.0 Mn–P (2.47 to 2.74 Å) and 5.4 La–P (2.99 Å) bonds per nm², for the two new faces together.", "Another cut of this face gives 1.13 J/m², as the mean of its two sides.", "The remaining notes are on the crystal's structure and ground state.", "The magnetic order is undecided, since the lowest states are too close to rank with confidence.", "A non-collinear magnetic order, of which none was calculated, is likely to be lower.", "In its magnetic order, a distortion shifts atoms by up to 0.03 Å, which is averaged out in the structure that is given."]}, "run_times": {"this_property": ["The learned potential PET-OMat, first guess at the structure, which DFT may not use (21 atoms): 7 s on 4 vCPUs (Intel Xeon).", "The learned potential PET-OMat, screening and relaxations of candidate slabs, 4 runs: from 65 s (at most 96 atoms, 1 face) to 3.8 min (at most 96 atoms, 8 faces) on 16 vCPUs (AMD EPYC), summing to 9.2 min.", "r²SCAN relaxation in a fixed cell, 5 runs (spin-polarised, cell with vacuum): from 2.3 min (42 atoms, 40 k-points, 5 steps) to 10 min (105 atoms, 12 k-points, 6 steps) on 16 vCPUs, summing to 32 min.", "r²SCAN single point (105 atoms, 30 k-points, spin-polarised, cell with vacuum): 11 min on 32 vCPUs (AMD EPYC).", "r²SCAN single point, 7 runs (spin-polarised): from 3.1 min (21 atoms, 672 k-points) to 4.9 min (42 atoms, 84 k-points, cell with vacuum) on 16 vCPUs, summing to 28 min.", "Together these used 25 vCPU-hours.", "These runs were for 5 cuts of its faces together."]}}